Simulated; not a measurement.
{"formula": "La4MgIn", "space_group": "C2/m", "property": "magnetic moments under pressure", "method": {"name": "r²SCAN, from cells of slightly less and more volume with the shape and atoms relaxed, at 0 K", "program": "dft", "known_error": "In our tests of r²SCAN on three strongly magnetic metals, the net moment's fall with pressure was within 12% of the measured one in two of them, but three times too small in YFe₂, and in 29 crystals whose d ln m/d ln V was 1 or more, another meta-GGA found no magnetic order in half, and typically differed by a factor of two in the rest."}, "notes": ["The remaining notes are on the crystal's structure and ground state.", "r²SCAN can give a metal moments that are too large, or that the real one lacks, and can choose the wrong order."], "caution": "Some of these results are doubtful; see the notes after them.", "values": {"log_moment_slope_with_log_volume": null, "hydrostatic_bulk_modulus_GPa": null}, "structure": {"cell": {"a": 11.914, "b": 4.529, "c": 7.724, "beta": 108.92}, "sites": [["La", "4i", 0.3458, 0, 0.6702], ["La", "4i", 0.3485, 0, 0.1756], ["Mg", "2a", 0, 0, 0], ["In", "2c", 0, 0, 0.5]], "relaxed_in": "r²SCAN", "starting_structure": "a calculated one from the Alexandria database"}, "ground_state": {"method": "r²SCAN", "program": "dft", "energy_above_hull_meV_per_atom": 43, "magnetic_order": "ferrimagnetic", "kind_of_order_is_decided_in_this_method": false}, "notes_on_the_results": {"notes": ["Under pressure the cell's shape doesn't follow smoothly, so the numbers that follow may be far off, and don't count as results. With 2% less and more volume (steps of 0.02 in ln V), and the shape and atoms relaxed, in the same magnetic order, the pressure changes by +0.74 and −0.70 GPa, which is a bulk modulus of 36.0 GPa. Each 1% of volume changes a by 0.33%, b by 0.54% and c by 0.15%, and the angles too. The integral of the spin density's size, which is 0.36 μB per atom, changes by −2.20% when squeezed and by +1.97% when stretched, so d ln m/d ln V is 1.04. The net moment changes by +0.038 and −0.026 μB per formula unit.", "Its elastic constants didn't settle whether the structure is mechanically stable, and these results are for it with its symmetry kept.", "The remaining notes are on the crystal's structure and ground state.", "The magnetic order is undecided, since a rougher run with opposed spins, which are slight within the atomic spheres, ended near or below parallel spins and wasn't followed up."]}, "run_times": {"this_property": ["r²SCAN relaxation in a fixed cell, 9 runs (6 atoms, 525 k-points, spin-polarised): from 35 s (2 steps) to 2.4 min (4 steps) on 16 vCPUs, summing to 9.1 min."]}}